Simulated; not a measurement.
{"formula": "La2YRhO6", "space_group": "P2_1/c", "property": "point defect", "of": {"defect": "Mg on Y's site"}, "method": {"name": "HSE06 supercell at one k-point, with the atoms held where r²SCAN left them after a search in PBEsol, and corrected for its size", "program": "VASP 6.6.1, with our DFT code for the band gap and the permittivities, and pydefect 0.10.1 for the correction"}, "notes": ["Charges from +1 to −1 were calculated, in a supercell of 80 atoms whose images lie 11.4 Å apart. There, at one mean-value k-point, away from Γ, VASP relaxed eight defect structures with PBEsol, and then, with r²SCAN, the best at each charge that the defect held. A relaxation stops, often at its first step in the second functional, once it is predicted to gain under 4 meV more in the first or 8 meV in the second, and that gain is counted. One that runs out of steps may have up to 50 meV left. The size correction (after Kumagai and Oba) uses a static permittivity of 21 to 23 by axis.", "Only the nearest neighbours are listed, so longer bonds may be left out.", "In such a compound of Rh, HSE06's gap may be too wide as well as too narrow, and the levels' depths err with it.", "The remaining notes are on the crystal's structure and ground state.", "In our tests on compounds of Rh, Ir, Pd, Pt or Au with oxygen or a halogen, the gap in r²SCAN was typically 30 to 50% narrower than HSE06's, which may itself be too wide."], "caution": "Some of these results are doubtful; see the notes after them.", "structure": {"cell": {"a": 5.712, "b": 5.904, "c": 9.88, "beta": 124.25}, "sites": [["La", "4e", 0.2673, 0.0536, 0.7509], ["Y", "2a", 0, 0, 0], ["Rh", "2d", 0.5, 0, 0.5], ["O", "4e", 0.1536, 0.0382, 0.2612], ["O", "4e", 0.2649, 0.6949, 0.0554], ["O", "4e", 0.3678, 0.2098, 0.0563]], "relaxed_in": "r²SCAN", "starting_structure": "a calculated one from the Alexandria database"}, "values": {"host_band_gap_eV": 3.63, "stable_charges": null, "transition_levels": [{"charges": "0/-1", "above_valence_band_eV": null, "below_conduction_band_eV": null}]}, "ground_state": {"method": "r²SCAN", "program": "our DFT code", "energy_above_hull_meV_per_atom": 32, "magnetic_order": "none"}, "notes_on_the_results": {"notes": ["VASP then ran HSE06 on two of the defect's structures and on the perfect cell, with the atoms held. Those are the states that were stable in r²SCAN or might become so, and the hybrid hasn't tested any other charge. The valence-band top is the perfect cell's highest level, moved by r²SCAN's step from its k-point to the true top, and the gap of 3.6 eV is HSE06's by our DFT code.", "The study in r²SCAN has these doubts. A hole traps itself beside it by 0.59 eV, and in the perfect crystal by 0.46 eV, so the defect hardly binds it, and the energy and levels at a charge of 0 aren't counted. The hybrid ran only on its structures, so a level beside a charge of 0 isn't settled here either.", "As the Fermi level rises through the gap, the defect's charge seems to go from 0 to −1. (0/−1) isn't settled, and came out 0.43 eV above the valence-band top and 3.20 eV below the conduction-band bottom. No positive state was found to be stable in the gap (but no starting structure put a second hole into the first one's distortion).", "Counting from the valence-band top, the study from r²SCAN's energies, in the same gap, has (0/−1) at 0.59 eV. That study's energy at a charge of 0 isn't plain r²SCAN's, whose self-interaction tends to spread a carrier. The trapped hole's energy is taken from its orbital, as calculated in the same structure without that carrier. Not all of that study's levels are settled.", "At a charge of −1, it has 6 O at 2.11 to 2.14 Å, where Y had 6 O at 2.22 Å. At a charge of 0, with one unpaired electron and 71% of the atoms' spin on one Rh, it has 6 O at 2.10 to 2.20 Å, where Y had 6 O at 2.22 Å.", "With self-interaction taken out, the study in r²SCAN traps a hole 0.59 eV from the valence-band top, at a charge of 0. Methods can differ by half an eV or more on such a carrier, even on one structure."], "on_the_method": {"known_error": "Only two deep acceptors' levels were checked, which were 0.06 and 0.13 eV deeper than measured."}}, "run_times": {"this_property": ["Our DFT code, r²SCAN single point (20 atoms, 36 k-points): 19 s on 4 vCPUs (Intel Xeon).", "Our DFT code, HSE06 single point with band energies (20 atoms, 36 k-points, bands at 6 k-points): 3.5 min on 16 vCPUs (Intel Xeon).", "Our DFT code, r²SCAN single point with band energies (20 atoms, 80 k-points, bands at 4 k-points): 24 s on 4 vCPUs (Intel Xeon).", "Our DFT code, r²SCAN DFPT Γ-point phonons, permittivity and Born charges with their ground state (20 atoms, 60 k-points, further k-points of its own for the field's response): 96 s on 16 vCPUs (Intel Xeon).", "pydefect, finite-size charge corrections, 13 runs: 2 to 4 s each on 4 vCPUs, summing to 32 s.", "Its runs, timed or not, include those on the perfect crystal, and the semilocal search for the defect's structures."]}}